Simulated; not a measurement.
{"formula": "C20H11N3", "space_group": "P-1", "property": "refractive index and optical absorption", "method": {"name": "r²SCAN+rVV10 by independent particles, moved to HSE06's gap, without excitons, local fields, phonons or spin–orbit coupling", "program": "dft", "known_error": "In our tests on three crystals of molecules or rare-gas atoms the refractive index was 6 to 9% too high, partly because their relaxed cells are denser than the measured ones."}, "notes": ["Local fields, which are strong in a molecule or a molecular ion, would lower the index most along its bonds, and can halve the birefringence.", "The onsets rest on HSE06's gap, which is too narrow in such crystals, and leave out excitons, which lower a real edge and so take back much of that error, or reverse it. In our two tests, that gap lay 0.3 and 0.4 eV above the measured edge of absorption.", "Coordinates of k are in the reciprocal axes of the conventional cell."], "caution": "The crystal's structure or ground state is in some doubt; see the notes after the results.", "values": {"refractive_index_at_long_wavelengths": 2.13, "electronic_permittivity": 4.79, "refractive_index_at_589_nm": 2.93, "refractive_index_at_589_nm_by_polarisation": {"at 26° from a": 1.71, "at 50° from b": 2.31, "at 32° from c": 4.76}, "birefringence_at_long_wavelengths": 1.186, "birefringence_at_589_nm": 3.047, "abbe_number": null, "onset_of_direct_absorption_at_1_per_μm_eV": 2.03, "onset_above_band_gap_eV": 0.08, "onset_of_direct_absorption_at_10_per_μm_eV": 2.12, "direct_absorption_at_589_nm_per_μm": 8.5, "efficiency_of_an_ideal_solar_cell_0.5_μm_thick_by_direct_absorption_percent": 20.9}, "structure": {"cell": {"a": 7.316, "b": 9.207, "c": 10.521, "alpha": 75.9, "beta": 74.78, "gamma": 81.16}, "sites": [["C", "2i", 0.1066, 0.4385, 0.1857], ["C", "2i", 0.1583, 0.6225, 0.2945], ["C", "2i", 0.1693, 0.7592, 0.4591], ["C", "2i", 0.1862, 0.5728, 0.1769], ["C", "2i", 0.1905, 0.0816, 0.8369], ["C", "2i", 0.1976, 0.1673, 0.9258], ["C", "2i", 0.2087, 0.7531, 0.3217], ["C", "2i", 0.2106, 0.8847, 0.4917], ["C", "2i", 0.243, 0.0581, 0.5983], ["C", "2i", 0.2437, 0.1386, 0.6969], ["C", "2i", 0.259, 0.3122, 0.8774], ["C", "2i", 0.2868, 0.0075, 0.3904], ["C", "2i", 0.2869, 0.641, 0.0467], ["C", "2i", 0.2883, 0.8747, 0.2205], ["C", "2i", 0.3034, 0.287, 0.6471], ["C", "2i", 0.3051, 0.118, 0.4589], ["C", "2i", 0.3097, 0.3709, 0.7412], ["C", "2i", 0.3259, 1.0006, 0.2541], ["C", "2i", 0.3585, 0.347, 0.5057], ["C", "2i", 0.3638, 0.2643, 0.4128], ["H", "2i", 0.0836, 0.5472, 0.3827], ["H", "2i", 0.1074, 0.6671, 0.5364], ["H", "2i", 0.1261, 0.8502, 0.7038], ["H", "2i", 0.1472, 0.9684, 0.8747], ["H", "2i", 0.1571, 0.1236, 0.0335], ["H", "2i", 0.2663, 0.3781, 0.9478], ["H", "2i", 0.3188, 0.8688, 0.1155], ["H", "2i", 0.354, 0.484, 0.7049], ["H", "2i", 0.3863, 0.0933, 0.1766], ["H", "2i", 0.3985, 0.461, 0.473], ["H", "2i", 0.4129, 0.3086, 0.3056], ["N", "2i", 0.0383, 0.3292, 0.1969], ["N", "2i", 0.1878, 0.9177, 0.6161], ["N", "2i", 0.3705, 0.6905, 0.9386]], "relaxed_in": "r²SCAN+rVV10", "starting_structure": "a measured one from the Crystallography Open Database"}, "ground_state": {"method": "r²SCAN+rVV10", "program": "dft", "energy_above_hull_meV_per_atom": 233, "magnetic_order": "none"}, "notes_on_the_results": {"notes": ["Every transition is moved up by 0.52 eV, which makes the least direct gap 2.03 eV, as in HSE06. The band gap in HSE06 is 1.96 eV, and without phonons nothing is absorbed between the two.", "The transition across r²SCAN+rVV10's least direct gap, at a point near k = (0.29, −0.4, 0.28), is weak: its Kane energy 2|p|²/m is 0.36 eV, as a mean over polarisations. The first transition at that point whose mean Kane energy is 1 eV or more lies 0.75 eV higher. But absorption is strong just above that gap, so the transition across the least direct gap doesn't describe the edge.", "Some polarisation reaches 1 per μm at 2.03 eV, and at 2.19 eV all of them do, a spread of 0.15 eV. The first polarisation lies at 38° from b and the last at 12° from a, 85° apart.", "Up to 9 eV, the mean ε₂, smoothed by 0.1 eV, has 6 peaks, of which the lowest in energy and the most prominent are 4.0 at 2.2 eV, 9.4 at 2.9 eV, 4.1 at 4.1 eV and 2.9 at 6.0 eV.", "Light of 589 nm lies above the direct gap, so the index there is the real part of a complex one, which we haven't tested and which can change fast with the wavelength. The mean index doesn't rise from 656 nm to 486, where it is 2.51 and 2.37, so it has no Abbe number.", "The mean indices, the absorption, its onsets and the efficiency are from n and k averaged over the three principal polarisations, whose permittivities are the eigenvalues of the complex tensor. The electronic permittivity is the mean of those eigenvalues in the static limit, and so needn't be the mean index squared. At 589 nm the three polarisations have indices of 1.75, 2.31 and 4.74, and coefficients 4πk/λ of 2.0, 0.93 and 22 per μm. The principal polarisations aren't all linear here, so their indices differ from those of linear ones, which give the birefringence. The onsets that are given for single polarisations are for linear ones, which needn't be these. Where the polarisations differ much, a real film or powder can be far from their mean, depending on its grains' size and orientation.", "Sunlight (AM1.5G) offers 15.6 mA/cm² above the band gap of 1.96 eV, of which a film 500 nm thick on a mirror, with no reflection at its front, absorbs 13.8 by direct transitions. With only the radiative loss of a perfect absorber with that gap, a film's efficiency would be 20.9%.", "The remaining notes are on the crystal's structure and ground state.", "In our tests on crystals of molecules, so narrow a gap in r²SCAN+rVV10 was typically 25 to 40% narrower than HSE06's, which may itself be too narrow."]}, "run_times": {"this_property": ["HSE06 single point with band energies (68 atoms, 18 k-points, bands at 8 k-points): 96 s on 32 vCPUs (Intel Xeon).", "r²SCAN+rVV10 single point with independent-particle optics (68 atoms, 32 k-points, 268 bands, k·p interpolation between the k-points): 63 s on 16 vCPUs (Intel Xeon).", "r²SCAN+rVV10 single point with independent-particle optics (68 atoms, 32 k-points, 1 k-point for the optics, 88 empty bands): 34 s on 16 vCPUs (AMD EPYC).", "Together these used 77 vCPU-minutes."]}}